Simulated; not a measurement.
{"formula": "ZrSe2", "space_group": "P-3m1", "property": "the optical frequencies, with the atoms that move in each", "method": {"name": "lattice dynamics at Γ, starting from the crystal as relaxed in PBE0", "program": "our DFT code", "run_in": "PBE0", "as_run": ["Our DFT code calculated the vibrations at Γ by perturbation theory in PBE0, for the relaxed crystal."], "in_general": "The harmonic frequencies at the zone centre of the primitive cell are calculated in the ground state's own method and magnetic order, for a metal or an insulator. They leave out the longitudinal shift, anharmonicity and the rest of the zone, so they can't show that a crystal is stable. Against 15 or more crystals' measurements, r²SCAN's and HSE06's highest frequency was typically 2 or 3% off, more if soft. Our DFT code gives the force constants, or VASP the forces on displaced atoms, from which our own scripts take them. The scripts impose the crystal's symmetry and the acoustic sum rule, and find the modes."}, "notes": ["Our DFT code calculated the vibrations at Γ by perturbation theory in PBE0, for the relaxed crystal."], "values": {"lowest_optical_vibration_at_Γ_in_cm⁻¹": 108, "highest_vibration_at_Γ_without_the_longitudinal_shift_in_cm⁻¹": 260}, "structure": {"cell": {"a": 3.796, "c": 6.77}, "sites": [["Zr", "1a", 0, 0, 0], ["Se", "2d", "1/3", "2/3", 0.2305]], "relaxed_in": "PBE0", "starting_structure": "a calculated one from the Materials Project"}, "notes_on_the_results": {"notes": ["Optical vibrations at Γ in cm⁻¹, each with the element that has the largest share of its kinetic energy: 108 (×2, 63% Zr), 147 (×2, 100% Se), 192 (100% Se), 260 (63% Zr). In a polar crystal these are the transverse frequencies.", "Each element's frequency in cm⁻¹, if one of its atoms moved in every primitive cell, all in step, with the other atoms held, as a root mean square over sites and directions: Zr 139 and Se 137. That leaves out the forces between an atom and its own copies, the nearest 3.8 Å away, so an atom that moved alone could be far faster. The root mean square of all the frequencies at Γ, with the three acoustic ones as zero, is 138 cm⁻¹."]}, "run_times": {"this_calculation": ["Our DFT code, PBE0 DFPT Γ-point phonons with their ground state (3 atoms, 320 k-points): 2.0 min on 32 vCPUs (Intel Xeon)."]}}